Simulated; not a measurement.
{"formula": "CaPdAu4", "space_group": "F-43m", "property": "Mössbauer parameters", "of": {"nucleus": "197Au"}, "method": {"name": "r²SCAN", "program": "dft", "known_error": "Those of linear gold(I) were 11 to 38% too small, and those of square-planar gold(III) up to 1.9 mm/s off, most of all where the measured one is near zero."}, "notes": ["Spin–orbit coupling is left out, which can move the gradients at and beside Au. In our tests it moved some heavy elements' by next to nothing, and Bi's in Bi₂Se₃ by over half."], "structure": {"cell": {"a": 7.738}, "sites": [["Ca", "4a", 0, 0, 0], ["Pd", "4c", 0.25, 0.25, 0.25], ["Au", "16e", 0.6246, 0.6246, 0.6246]], "relaxed_in": "r²SCAN", "starting_structure": "a calculated one from the Alexandria database"}, "values": {"sites": {"Au": {"isomer_shift_mm_per_s": null, "quadrupole_splitting_mm_per_s": -2.67, "Vzz_1e21_V_per_m2": -25.1, "asymmetry": 0, "Vzz_axis": "along ⟨111⟩"}}}, "ground_state": {"method": "r²SCAN", "program": "dft", "energy_above_hull_meV_per_atom": 51, "magnetic_order": "none"}, "notes_on_the_results": {"notes": ["The parameters are for atoms at rest. Velocities are for the γ ray of 77.3 keV. The splitting has the sign of eQVzz, for the ground level's tabulated quadrupole moment Q of +547 mb (Stone, IAEA, INDC(NDS)-0833, 2021).", "At Au the isomer shift comes out as +1.83 mm/s.", "By Löwdin's projections in the DFT code, Au's d orbitals hold 9.71 electrons, and dxy + dx²−y² − (dxz + dyz)/2 − dz² is +0.05, with z along the axis of Vzz. These counts move charge from anions to cations, so they compare only between sites with like neighbours, and to about 0.03 electron. A positive imbalance makes Vzz more positive, but uneven p orbitals, which aren't counted, often outweigh it.", "The isomer shift is against a source in Pt, from the density at the nucleus by a straight line that is fitted to the measured shifts of 12 sites. It misses those by nearly a fifth of their range, so the shift isn't given as a value."]}, "run_times": {"this_property": ["r²SCAN single point with electric field gradients (6 atoms, 15×15×15 k-mesh): 46 s on 4 vCPUs (Intel Xeon).", "r²SCAN single point with electric field gradients on a coarser k-mesh as a check (6 atoms, 12×12×12 k-mesh): 34 s on 4 vCPUs (Intel Xeon).", "r²SCAN single point (6 atoms, 9×9×9 k-mesh): 15 s on 4 vCPUs (AMD EPYC).", "Together these used 6.3 vCPU-minutes."]}}